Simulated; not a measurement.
{"formula": "La5SbSe4", "space_group": "Immm", "property": "electric field gradients and quadrupole couplings", "method": {"name": "r²SCAN+rVV10", "program": "dft", "known_error": "In our tests on 74 crystals, 83 quadrupole couplings of various elements lay typically 10% from the measured ones, and within 25% four times in five, though small ones can be far off."}, "notes": ["The gradients are for atoms at rest. Vzz is the tensor's principal value of largest size. A coupling is the size of eQVzz/h, for the isotope's tabulated quadrupole moment Q (Stone, IAEA, INDC(NDS)-0833, 2021). A site's number counts its element's sites in the structure's order.", "Spin–orbit coupling is left out, which can move the gradients at and beside Sb. In our tests it moved some heavy elements' by next to nothing, and Bi's in Bi₂Se₃ by over half."], "structure": {"cell": {"a": 4.369, "b": 6.185, "c": 21.802}, "sites": [["La", "2a", 0, 0, 0], ["La", "4i", 0, 0, 0.1997], ["La", "4i", 0, 0, 0.3944], ["Sb", "2d", 0.5, 0, 0.5], ["Se", "4j", 0.5, 0, 0.1007], ["Se", "4j", 0.5, 0, 0.297]], "relaxed_in": "r²SCAN+rVV10", "starting_structure": "a calculated one from the Alexandria database"}, "values": {"sites": {"La1": {"Vzz_1e21_V_per_m2": -10.0, "asymmetry": 0.06, "isotope": "139La", "quadrupole_coupling_size_MHz": 50.0, "highest_NQR_line_MHz": 10.7}, "La2": {"Vzz_1e21_V_per_m2": 2.12, "asymmetry": 0.54, "isotope": "139La", "quadrupole_coupling_size_MHz": 10.6, "highest_NQR_line_MHz": 2.2}, "La3": {"Vzz_1e21_V_per_m2": 3.9, "asymmetry": 0.13, "isotope": "139La", "quadrupole_coupling_size_MHz": 19.4, "highest_NQR_line_MHz": 4.16}, "Sb": {"Vzz_1e21_V_per_m2": -1.63, "asymmetry": 0.72, "Vzz_axis": "along b (towards a neighbouring La)", "isotope": "121Sb", "quadrupole_coupling_size_MHz": 21.4, "highest_NQR_line_MHz": 5.94}, "Se1": {"Vzz_1e21_V_per_m2": 0.25, "asymmetry": 0.53}, "Se2": {"Vzz_1e21_V_per_m2": 1.58, "asymmetry": 0.48}}}, "ground_state": {"method": "r²SCAN+rVV10", "program": "dft", "energy_above_hull_meV_per_atom": 11, "magnetic_order": "none"}, "notes_on_the_results": {"notes": ["By Löwdin's projections, Sb's p orbital along the axis of Vzz holds 1.28 electrons, and the two across it 1.28 each on average. These counts move charge from anions to cations, so they compare only between sites with like neighbours, and to about 0.03 electron. In our tests an imbalance of under 0.2 electron followed the gradient poorly.", "At La1, La2, La3, Se1 and Se2, a coarser mesh of k-points may change the gradient by up to a quarter, or by 0.04 × 10²¹ V/m² where it is small."]}, "run_times": {"this_property": ["r²SCAN+rVV10 single point with electric field gradients, 2 runs (10 atoms): 21 s (675 k-points) and 49 s (1,620 k-points) on 16 vCPUs (AMD EPYC).", "r²SCAN+rVV10 single point (10 atoms, 336 k-points): 16 s on 16 vCPUs (AMD EPYC).", "Together these used 23 vCPU-minutes."]}}